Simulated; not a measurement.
{"formula": "LaBi3O4Br4", "space_group": "Amm2", "property": "effective masses", "method": {"name": "r²SCAN+rVV10 without spin–orbit coupling or phonons, as the bare bands' conductivity masses, averaged over each edge's carriers at 300 K", "program": "The DFT code and BoltzTraP2 26.3.1", "known_error": "Without spin–orbit coupling, masses in compounds of Tl, Pb, Bi, Po or At can be far off, and in our tests on two lead chalcogenides were about four times the measured ones or more."}, "notes": ["The layers lie in the ab plane.", "A carrier's mass is the harmonic mean over directions.", "The distance to the next band is the least at one k-point, among the states within 0.1 eV of the edge.", "Spin–orbit coupling on its heavy atoms can change the masses markedly.", "Coordinates of k are in the reciprocal axes of the conventional cell.", "The remaining notes are on the crystal's structure and ground state.", "Without spin–orbit coupling, a wide gap in r²SCAN+rVV10 of an oxide of Bi is typically within about 10% of the measured edge of absorption.", "With spin–orbit coupling a gap in r²SCAN+rVV10 is usually too narrow, so it needn't be nearer the real one than the gap without."], "caution": "The crystal's structure or ground state is in some doubt; see the notes after the results.", "values": {"electron_mass_mₑ": 0.33, "electron_masses_by_direction_mₑ": {"along b": 0.28, "along a": 0.28, "along c": 0.52}, "electron_mass_within_layers_mₑ": 0.28, "electron_density_of_states_mass_mₑ": 0.33, "effective_density_of_conduction_states_at_300_K_per_cm3": 4.8e+18, "conduction_bottom_at": "zone-boundary point k = (0, 0, 1)", "distance_to_the_next_conduction_band_eV": 1.58, "hole_mass_mₑ": 2.0, "hole_masses_by_direction_mₑ": {"along a": 1.6, "along b": 1.6, "along c": 4.4}, "hole_mass_within_layers_mₑ": 1.6, "hole_density_of_states_mass_mₑ": 2.9, "effective_density_of_valence_states_at_300_K_per_cm3": 1.2e+20, "valence_top_at": "zone-boundary point k = (0.5, 0, 1)", "distance_to_the_next_valence_band_eV": 0.06}, "structure": {"cell": {"a": 3.976, "b": 7.924, "c": 16.033}, "sites": [["La", "2a", 0, 0, 0], ["Bi", "2a", 0, 0, 0.4872], ["Bi", "4e", 0.5, 0.2468, 0.839], ["O", "2b", 0.5, 0, 0.4149], ["O", "2b", 0.5, 0, 0.9149], ["O", "4d", 0, 0.2422, 0.4141], ["Br", "2a", 0, 0, 0.2403], ["Br", "2a", 0, 0, 0.7426], ["Br", "4e", 0.5, 0.2469, 0.0888]], "relaxed_in": "r²SCAN+rVV10", "starting_structure": "a calculated one, made by putting other elements into a structure from the Materials Project or the Crystallography Open Database and relaxing it with the learned potential PET-OMat"}, "ground_state": {"method": "r²SCAN+rVV10", "program": "dft", "energy_above_hull_meV_per_atom": 4, "magnetic_order": "none"}, "notes_on_the_results": {"notes": ["The remaining notes are on the crystal's structure and ground state.", "The crystal's relaxation moved far from the starting structure."]}, "run_times": {"this_property": ["r²SCAN+rVV10 single point with band energies, 6 runs (12 atoms, 32 k-points): from 10 s (bands at 79 k-points) to 61 s (bands at 320 k-points) on 16 vCPUs (Intel Xeon), summing to 3.0 min.", "BoltzTraP2, band interpolation and Boltzmann transport (12 atoms, 5 bands, 627 irreducible k-points): 16 s on 4 vCPUs (AMD EPYC).", "Together these used 49 vCPU-minutes."]}}